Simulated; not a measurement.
{"formula": "TiNb2", "space_group": "I4/mmm", "property": "orbital make-up of the electronic states", "method": {"name": "r²SCAN, with Löwdin's projections of the states", "program": "our DFT code", "known_error": "In our tests on 61 crystals, our DFT code and VASP agreed within 0.05 eV on a centre and 1 point on a share nine times in ten, but another choice of orbitals often changes a share by 10 to 60% of itself, and typically moves a centre by 0.1 eV, or by 0.3 for an early metal's d and 0.7 for a metal's p."}, "notes": ["Our DFT code projects the states on free atoms' orbitals, made orthogonal by Löwdin's method, and our own script averages over energy, so counts and shares are approximate.", "A shell's centre is the mean energy of the middle 80% of its filled states, over all its element's atoms, and its marks are the means around their 10% and 90% points. Its count includes its share of the bonds, so a formally empty shell has one too.", "Energies are from the Fermi level, and states are counted down to −17 eV. A shell may have gaps between its marks, so its centre is a mean and needn't be a level. Weight in a distant band can pull a mark far out, and the centre too.", "Densities of states are of both spins, and are converged to about 5%, except beside narrow peaks and in dips. Those at the Fermi level are averaged over about 0.1 eV, so beside a steep edge they take in its tail.", "The rest of the states lies in shells that aren't named, such as most elements' outer s, or in no orbital, as between the atoms. Most metals' empty p shells aren't projected on, so their neighbours' counts and shares take in part of that weight."], "values": {"filled_shells": {"Ti 3d": {"electrons_per_atom": 2.8, "centre_eV": -1.21, "lower_mark_eV": -2.8, "upper_mark_eV": -0.2}, "Nb 4d": {"electrons_per_atom": 4.4, "centre_eV": -1.64, "lower_mark_eV": -3.2, "upper_mark_eV": -0.3}}, "states_at_the_fermi_level_per_eV_per_atom": 1.88, "mean_states_per_eV_per_atom_in_ranges_from_the_fermi_level": {"−1.5 to 0 eV": 1.5, "−0.3 to 0 eV": 1.64, "0 to 0.3 eV": 1.6, "0 to 1.5 eV": 0.86}, "shares_at_the_fermi_level_percent": {"Nb 4d": 50, "Ti 3d": 35, "the rest": 15}, "states_at_the_fermi_level_per_eV_per_atom_of_its_element": {"Ti 3d": 1.95, "Nb 4d": 1.42}}, "structure": {"cell": {"a": 3.308, "c": 9.693}, "sites": [["Ti", "2a", 0, 0, 0], ["Nb", "4e", 0, 0, 0.3282]], "relaxed_in": "r²SCAN", "starting_structure": "a calculated one from the Alexandria database"}, "ground_state": {"method": "r²SCAN", "program": "our DFT code", "energy_above_hull_meV_per_atom": 55, "magnetic_order": "none"}, "notes_on_the_results": {"notes": ["Within 1.5 eV of the Fermi level the density of states, per eV and atom and averaged over about 0.1 eV, is highest (1.88) at the Fermi level. It stays above half of that from −1.63 to +0.58 eV, which reaches beyond those 1.5 eV. Within 1.5 eV of the Fermi level it is lowest (0.39) at +1.05 eV."]}, "run_times": {"this_property": ["Our DFT code, r²SCAN single point with density of states (3 atoms, 11×11×11 k-mesh, 21×21×21 k-mesh for the density of states): 22 s on 4 vCPUs (AMD EPYC)."]}}